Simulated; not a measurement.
{"series": "A radical breaks one of a surface atom's bonds (the etchant: H; the surface: Si₀.₅Ge₀.₅(100)-(2×1), with one F on each dimer atom; the site: 6; the atom's end groups at first: F; the atom that the radical attacks: the reacting one; the kind of bond: one to the solid; the earlier steps' gas: F₂)", "what_changes": "the number of earlier steps on that atom, and where an atom has unlike bonds the one that breaks", "about": "These values are gathered from the members' own records, and the series may have further members that aren't given here. A pair of members is compared in the methods that have both. The methods disagree on it if two put it in opposite orders, each by more than any stated margin, and it's otherwise too close to tell if one is within that margin. Signs are counted likewise. A percentage is null where the mean size is within the margin. Agreement between methods doesn't show that they're right.", "quantities": [{"quantity": "the largest rise on the whole way from the reactants to the products, any desorption included, in eV", "methods_and_checks": ["Plane-wave PAW DFT on slabs in VASP 6.6.1, with no zero-point terms. A learned potential proposed the structures, r²SCAN+rVV10 converged them, and any other method is a single point on those. For five abstractions of H from silanes and germane by H or Br atoms in the gas, whose measured activation energies are 0.03 to 0.22 eV, r²SCAN+rVV10 and HSE06-D3(BJ) gave no barrier, and CCSD(T) on r²SCAN+rVV10's paths was 67% too low, so all missed our mark. The highest step of one atom's removal didn't predict the measured activation energies of eight whole etches of Si and SiO₂, and missed our mark. Three of those, all by halogens or their atoms, had a stage for which no path to a stable product was found, and the other five were off by 0.8 eV on average (about 80%). These checks, and any counts of repeated searches, are from calculations in our DFT code, another code. The quickest 26 of 28 steps that were searched afresh in both codes had the same sort of outcome, though in one a search found only a part of the path. Their r²SCAN+rVV10 barriers and other energies differed by a mean 0.018 eV (under 2%), and by at most 0.05 eV but for two reaction energies (0.13 and 0.28 eV), whose searches probably found different products. The other 2 weren't compared. RPBE has no dispersion term, so can put a state that dispersion binds, as it does a large adsorbed molecule, far too high. The methods' agreement is therefore also counted without it. A value “on a cluster” is a hybrid's on the slab, corrected to the named method on a cluster that is cut from it, and so isn't independent of that hybrid's."], "members": [{"member": "0, (*GeF)(*Si)₂SiF, bond to *GeF (a dimer bond)", "note": "No saddle was found. Its own record lists a doubt. Its path was found by leading the etchant in along one line, and a free one may react elsewhere first.", "r²SCAN+rVV10": 0.0}, {"member": "1, (*Si)₂SiF₂, bond to *Si (a back bond)", "note": "No saddle was found. Its own record lists a doubt. Its path was found by leading the etchant in along one line, and a free one may react elsewhere first.", "r²SCAN+rVV10": 0.0}]}, {"quantity": "the reaction energy, in eV", "methods_and_checks": ["Plane-wave PAW DFT on slabs in VASP 6.6.1, with no zero-point terms. A learned potential proposed the structures, r²SCAN+rVV10 converged them, and any other method is a single point on those. For five abstractions of H from silanes and germane by H or Br atoms in the gas, whose measured activation energies are 0.03 to 0.22 eV, r²SCAN+rVV10 and HSE06-D3(BJ) gave no barrier, and CCSD(T) on r²SCAN+rVV10's paths was 67% too low, so all missed our mark. The highest step of one atom's removal didn't predict the measured activation energies of eight whole etches of Si and SiO₂, and missed our mark. Three of those, all by halogens or their atoms, had a stage for which no path to a stable product was found, and the other five were off by 0.8 eV on average (about 80%). These checks, and any counts of repeated searches, are from calculations in our DFT code, another code. The quickest 26 of 28 steps that were searched afresh in both codes had the same sort of outcome, though in one a search found only a part of the path. Their r²SCAN+rVV10 barriers and other energies differed by a mean 0.018 eV (under 2%), and by at most 0.05 eV but for two reaction energies (0.13 and 0.28 eV), whose searches probably found different products. The other 2 weren't compared. RPBE has no dispersion term, so can put a state that dispersion binds, as it does a large adsorbed molecule, far too high. The methods' agreement is therefore also counted without it. A value “on a cluster” is a hybrid's on the slab, corrected to the named method on a cluster that is cut from it, and so isn't independent of that hybrid's."], "members": [{"member": "0, (*GeF)(*Si)₂SiF, bond to *GeF (a dimer bond)", "note": "Its own record lists a doubt.", "r²SCAN+rVV10": -1.92, "HSE06-D3(BJ)": -1.76, "rev-vdW-DF2": -2.01, "RPBE": -1.57, "ωB97M-V on a cluster": -1.92}, {"member": "1, (*Si)₂SiF₂, bond to *Si (a back bond)", "note": "Its own record lists a doubt. It's to the lowest product found. The path's own is -1.29 eV in r²SCAN+rVV10.", "r²SCAN+rVV10": -1.36, "HSE06-D3(BJ)": -1.26, "rev-vdW-DF2": -1.47, "RPBE": -1.32}], "agreement": {"margin": 0.03, "all methods but RPBE and ωB97M-V on a cluster": {"on_each_member's_sign": {"agree": 2, "disagree": 0}, "on_each_pair's_order": {"agree": 1, "disagree": 0}}, "all methods": {"on_each_member's_sign": {"agree": 2, "disagree": 0}, "on_each_pair's_order": {"agree": 1, "disagree": 0}}, "HSE06-D3(BJ) against r²SCAN+rVV10": {"on_each_member's_sign": {"agree": 2, "disagree": 0}, "on_each_pair's_order": {"agree": 1, "disagree": 0}, "mean_difference": 0.13, "mean_absolute_difference_as_percent_of_the_mean_size": 7.9, "mean_absolute_difference_in_changes_between_members_as_percent_of_their_mean_size": 10.7}, "rev-vdW-DF2 against r²SCAN+rVV10": {"on_each_member's_sign": {"agree": 2, "disagree": 0}, "on_each_pair's_order": {"agree": 1, "disagree": 0}, "mean_difference": -0.1, "mean_absolute_difference_as_percent_of_the_mean_size": 6.1, "mean_absolute_difference_in_changes_between_members_as_percent_of_their_mean_size": 3.6}, "RPBE against r²SCAN+rVV10": {"on_each_member's_sign": {"agree": 2, "disagree": 0}, "on_each_pair's_order": {"agree": 1, "disagree": 0}, "mean_difference": 0.195, "mean_absolute_difference_as_percent_of_the_mean_size": 11.9, "mean_absolute_difference_in_changes_between_members_as_percent_of_their_mean_size": 55.4}}}]}